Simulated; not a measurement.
{"formula": "CoPSe", "space_group": "Pbca", "property": "dielectric response", "method": {"name": "r²SCAN perturbation theory, at 0 K", "program": "dft"}, "notes": ["In our tests on crystals that have gaps under 1.5 eV and no Pb or Bi, the electronic permittivity was up to 40% off.", "The indices and the reflectance, at normal incidence, hold well below the gap and above the vibrations, and the polarisability is by Clausius and Mossotti's relation. A single permittivity is a mean over directions, and the single index and the reflectance follow from the mean electronic permittivity. The principal indices are listed lowest first, and the birefringence is their spread.", "Tensors have x along a and y in the plane of a and b, and a Born tensor is that of the atom at its site's listed position, with a row for each direction of the field.", "The listed frequencies are harmonic, at Γ and transverse, with each degenerate set given once. Stability away from Γ wasn't calculated."], "caution": "Some of these results are doubtful; see the notes after them.", "values": {"static_permittivity": 22.4, "electronic_permittivity": 18.7, "ionic_permittivity": 3.68, "refractive_index": 4.32, "principal_refractive_indices": [4.317, 4.321, 4.336], "birefringence": 0.019, "reflectance_below_the_gap": 0.39, "electronic_polarisability_Å3_per_formula_unit": 9.01, "static_permittivity_tensor": [[23.2, 0, 0], [0, 22.0, 0], [0, 0, 21.9]], "electronic_permittivity_tensor": [[18.6, 0, 0], [0, 18.7, 0], [0, 0, 18.8]], "born_charges_e": [{"site": "Co", "mean": -3.29, "tensor": [[-3.6, -0.41, -0.03], [-0.4, -3.1, -0.24], [-0.04, -0.12, -3.19]]}, {"site": "P", "mean": 2.83, "tensor": [[3.0, -0.7, -0.15], [-0.24, 2.66, 0.22], [-0.51, 0.15, 2.82]]}, {"site": "Se", "mean": 0.47, "tensor": [[0.6, -0.05, -0.1], [-0.02, 0.43, 0.33], [0.07, 0.09, 0.36]]}], "infrared_active_frequencies_cm-1": [105, 167, 168, 189, 212, 216, 224, 232, 237, 250, 259, 260, 271, 287, 293, 366, 367, 373, 382, 386, 388, 409, 435, 453], "permittivity_that_each_adds": [0.03, 0.06, 0.04, 0.01, 0.01, 0.12, 0.0, 0.01, 0.0, 0.05, 0.0, 0.17, 0.11, 0.01, 0.0, 0.0, 0.18, 0.26, 0.72, 1.04, 0.13, 0.02, 0.7, 0.02], "other_optical_frequencies_cm-1": [98, 111, 115, 145, 148, 162, 175, 176, 182, 182, 189, 198, 201, 212, 213, 228, 238, 242, 242, 258, 259, 262, 272, 278, 279, 279, 282, 289, 293, 297, 341, 352, 360, 362, 365, 366, 367, 376, 377, 383, 386, 390, 398, 408, 410], "highest_polar_longitudinal_frequency_cm-1": 461}, "structure": {"cell": {"a": 5.577, "b": 5.659, "c": 11.191}, "sites": [["Co", "8c", 0.0135, 0.1787, 0.1198], ["P", "8c", 0.1264, 0.6807, 0.5648], ["Se", "8c", 0.1184, 0.0703, 0.3237]], "relaxed_in": "r²SCAN", "starting_structure": "a calculated one from the Materials Project"}, "ground_state": {"method": "r²SCAN", "program": "dft", "energy_above_hull_meV_per_atom": 0, "magnetic_order": "none"}, "notes_on_the_results": {"notes": ["The k-mesh may be coarse for the vibrations. It wasn't refined further, since a small error in their forces would change the static permittivity by under 4%.", "The least direct gap is only 1.12 eV in r²SCAN, whose gaps are usually too narrow, so the electronic permittivity and the figures that grow with it may be too large. In our tests r²SCAN's ε∞ was 7% above measurement in GaAs, but 29% in Cu₂O, whose band edge has d states.", "Of the 3.68 that the ions add to the mean permittivity, 1.04 comes from the vibration at 386 cm⁻¹ (kinetic energy 65% P and 35% Co), 0.72 from that at 382 cm⁻¹ (75% P and 20% Co) and 0.70 from that at 435 cm⁻¹ (70% P and 29% Co). The lowest vibration that adds 0.1 or more is at 216 cm⁻¹ (72% Se, 17% P and 11% Co), and adds 0.12. The polar vibrations' mean frequency, weighted by what each adds and taken over inverse squares, is 349 cm⁻¹. That leaves out those under 168 cm⁻¹, which together add only 0.09.", "The lowest optical vibration's kinetic energy is 65% Se, 25% Co and 10% P, and the highest one's 73% P and 27% Co.", "The structure's symmetry forbids piezoelectricity.", "The remaining notes are on the crystal's structure and ground state.", "At its size, the gap in r²SCAN is typically 20 to 40% too narrow, by our tests, and can be under half the real one."], "on_the_method": {"known_error": "In our tests against measurements, in r²SCAN, electronic permittivities over 5, in transition metals' compounds, were typically 16% too high (12 crystals), and static ones from 20 to 40 were 16% off (20, mostly measured at room temperature)."}}, "run_times": {"this_property": ["r²SCAN DFPT Γ-point phonons, permittivity and Born charges with their ground state (24 atoms, 64 k-points, further k-points of its own for the field's response): 4.0 min on 16 vCPUs (Intel Xeon)."]}}